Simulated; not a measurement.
{"formula": "VWTe4", "space_group": "Cm", "property": "magnetic ground state among collinear orders", "method": {"name": "r²SCAN+rVV10", "program": "dft", "known_error": "On metals of V to Ni other than oxides and halides in our tests, it told rightly whether a magnet has a net moment or is an antiferromagnet in 82 of 96, made strong magnets' net moments 14% too large on average, and gave moments to 13 of 22 that have no magnetic order. Its competing phases and elements may have used any of our builds. Put on one zero, their energies agreed within 0.13 meV per atom in nine of ten, but about one magnetic run in fifty ended in another state."}, "notes": ["The moments are spins alone, and a site's is that within a sphere whose radius is about 0.4 of its atom's shortest bond.", "A label such as Te3 counts that element's sites, in the structure's order.", "The values with spin–orbit coupling rest on a further run, with no atom moved and the spins started along c. All the others leave it out.", "Plain r²SCAN's moments in the antiferromagnetic metals that we tested were about right where the measured ones are large, but 1 to 2 μB too high where those are about 2 μB or less. Plain r²SCAN also gives moments, small or large, to many metals that have no magnetic order."], "caution": "Some of these results are doubtful; see the notes after them.", "values": {"magnetic_order": "antiferromagnetic", "kind_of_order_is_decided_in_this_method": true, "net_moment_μB_per_formula_unit": 0.0, "site_moments_μB": {"V": [0.61, -0.61], "W": [0.09, -0.09], "Te3": [0.04, -0.04]}, "with_spin_orbit": {"sizes_of_spin_moments_μB": {"V": 0.66}}, "without_it_on_the_same_k_points": {"sizes_of_spin_moments_μB": {"V": 0.64}}, "list_of_orders": [{"order": "the ground state's order (spins opposed in all of the V–V pairs at 6.38 Å and all at 7.38 Å)", "energy_meV_per_magnetic_atom": -12.3}, {"order": "spins opposed in all of the V–V pairs at 6.38 Å and none at 7.38 Å", "energy_meV_per_magnetic_atom": -11.2}, {"order": "spins opposed in none of the V–V pairs at 6.38 Å and all at 7.38 Å", "energy_meV_per_magnetic_atom": -0.2}, {"order": "parallel spins", "energy_meV_per_magnetic_atom": 0}]}, "structure": {"cell": {"a": 14.318, "b": 3.497, "c": 6.379, "beta": 110.14}, "sites": [["V", "2a", 0, 0, 0], ["W", "2a", 0.4865, 0, 0.6307], ["Te", "2a", 0.0955, 0, 0.4656], ["Te", "2a", 0.393, 0, 0.1618], ["Te", "2a", 0.6425, 0, 1.0121], ["Te", "2a", 0.8423, 0, 0.6241]], "relaxed_in": "r²SCAN+rVV10", "starting_structure": "a calculated one from the Alexandria database"}, "ground_state": {"method": "r²SCAN+rVV10", "program": "dft", "energy_above_hull_meV_per_atom": 96}, "notes_on_the_results": {"notes": ["By their coarse meshes of k-points, the list's energies can be several meV off.", "Spins are parallel out to 3.50 Å, and opposed in all of the V–V pairs at 6.38 Å and in none at 6.99 Å.", "This is the lowest state found from 13 collinear starts. The list's distances and energies, per V, are from rougher runs with fewer k-points, on the structure relaxed from parallel spins. With the two compared states relaxed and with the full k-points, this state lies 9.9 meV per V below parallel spins. The list leaves out the state without moments, which lies at +4.4."]}}